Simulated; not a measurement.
{"formula": "CsTl3Br4", "space_group": "Cmmm", "property": "electric field gradients and quadrupole couplings", "method": {"name": "r²SCAN+rVV10", "program": "dft", "known_error": "In our tests on 74 crystals, 83 quadrupole couplings of various elements lay typically 10% from the measured ones, and within 25% four times in five, though small ones can be far off."}, "notes": ["The gradients are for atoms at rest. Vzz is the tensor's principal value of largest size. A coupling is the size of eQVzz/h, for the isotope's tabulated quadrupole moment Q (Stone, IAEA, INDC(NDS)-0833, 2021). A site's number counts its element's sites in the structure's order.", "Spin–orbit coupling is left out, which can move the gradients at and beside Tl. In our tests it moved some heavy elements' by next to nothing, and Bi's in Bi₂Se₃ by over half.", "We haven't compared a gradient at Tl1 and Tl2 with measurement, so the known error doesn't cover it.", "The remaining notes are on the crystal's structure and ground state.", "Without spin–orbit coupling, the gap in r²SCAN+rVV10 of a halide of Tl or Pb is typically about 10% too narrow.", "With spin–orbit coupling a gap in r²SCAN+rVV10 is usually too narrow, so it needn't be nearer the real one than the gap without."], "values": {"sites": {"Cs": {"Vzz_1e21_V_per_m2": 1.99, "asymmetry": 0.75, "isotope": "133Cs", "quadrupole_coupling_size_MHz": 0.165, "highest_NQR_line_MHz": 0.033}, "Tl1": {"Vzz_1e21_V_per_m2": -1.59, "asymmetry": 0.32}, "Tl2": {"Vzz_1e21_V_per_m2": -1.71, "asymmetry": 0.76}, "Br1": {"Vzz_1e21_V_per_m2": 4.96, "asymmetry": 0.1, "Vzz_axis": "along b (towards a neighbouring Tl)", "isotope": "79Br", "quadrupole_coupling_size_MHz": 37.1, "highest_NQR_line_MHz": 18.6}, "Br2": {"Vzz_1e21_V_per_m2": -4.91, "asymmetry": 0.03, "Vzz_axis": "along b (along its bonds to Cs and Tl)", "isotope": "79Br", "quadrupole_coupling_size_MHz": 36.6, "highest_NQR_line_MHz": 18.3}}}, "structure": {"cell": {"a": 9.566, "b": 13.51, "c": 4.775}, "sites": [["Cs", "2a", 0, 0, 0], ["Tl", "2b", 0.5, 0, 0], ["Tl", "4f", 0.25, 0.25, 0.5], ["Br", "4h", 0.2655, 0, 0.5], ["Br", "4i", 0, 0.2572, 0]], "relaxed_in": "r²SCAN+rVV10", "starting_structure": "a calculated one from the Alexandria database"}, "ground_state": {"method": "r²SCAN+rVV10", "program": "dft", "energy_above_hull_meV_per_atom": 49, "magnetic_order": "none"}, "notes_on_the_results": {"notes": ["By Löwdin's projections, Br1's p orbital along the axis of Vzz holds 1.78 electrons, and the two across it 1.80 each on average; Br2's p orbital along the axis of Vzz holds 1.81 electrons, and the two across it 1.79 each on average. These counts move charge from anions to cations, so they compare only between sites with like neighbours, and to about 0.03 electron. In our tests an imbalance of under 0.2 electron followed the gradient poorly."]}, "run_times": {"this_property": ["r²SCAN+rVV10 single point with electric field gradients (8 atoms, 120 k-points): 24 s on 4 vCPUs (AMD EPYC).", "r²SCAN+rVV10 single point (8 atoms, 120 k-points): 26 s on 4 vCPUs (Intel Xeon).", "Together these used 3.3 vCPU-minutes."]}}